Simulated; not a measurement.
{"formula": "Rb4NpI7", "space_group": "C2/m", "property": "orbital make-up of the electronic states", "method": {"name": "r²SCAN+U (U = 1 eV on Np), with Löwdin's projections of the states", "program": "dft", "known_error": "We haven't tested it with a U on an f shell, and without a U another choice of orbitals often changes a share by 10 to 60% of itself, and typically moves a centre by 0.1 eV, or by 0.3 for an early metal's d and 0.7 for a metal's p."}, "notes": ["The DFT code projects the states on free atoms' orbitals, made orthogonal by Löwdin's method, and our own script averages over energy, so counts and shares are approximate.", "A shell's centre is the mean energy of the middle 80% of its filled states, over all its element's atoms, and its marks are the means around their 10% and 90% points. Its count includes its share of the bonds, so a formally empty shell has one too.", "Energies are from the valence-band top, and states are counted down to −12 eV, or −17 for Rb 4p, Np 6d and I 5p. A shell may have gaps between its marks, so its centre is a mean and needn't be a level. Weight in a distant band can pull a mark far out, and the centre too.", "The U lowers the filled states of the shell that it acts on and raises the empty ones, so these figures depend on its size.", "In reality the 5f states of Np are much changed by spin–orbit coupling and by correlation, which are left out, so their figures are only a rough guide.", "The shares of the highest filled and the lowest empty state are means over any states that are degenerate with them. Those within 0.3 eV can differ, since a flatter band nearby can outweigh that state.", "The rest of the states lies in shells that aren't named, such as most elements' outer s, or in no orbital, as between the atoms. Most metals' empty p shells aren't projected on, so their neighbours' counts and shares take in part of that weight.", "The d shell of Np is wide enough to take in part of the neighbours' states, so its weight in the filled states can be too high.", "These states are calculated without spin–orbit coupling, which would split I 5p and Rb 4p.", "The remaining notes are on the crystal's structure and ground state.", "The ground state's moments on neptunium are the spins alone, without the orbital moments that spin–orbit coupling brings. The real moments on neptunium, and their order, may be quite different, or they may vanish.", "r²SCAN+U can choose the wrong magnetic order, or give one to a crystal that really has none."], "caution": "The crystal's structure or ground state is in some doubt; see the notes after the results.", "values": {"filled_shells": {"Rb 4p": {"electrons_per_atom": 6.0, "centre_eV": -10.35, "lower_mark_eV": -10.5, "upper_mark_eV": -10.2}, "Np 6d": {"electrons_per_atom": 1.9, "centre_eV": null, "lower_mark_eV": null, "upper_mark_eV": -1.5}, "Np 5f": {"electrons_per_atom": 4.2, "centre_eV": -0.55, "lower_mark_eV": -1.5, "upper_mark_eV": -0.1}, "I 5p": {"electrons_per_atom": 5.5, "centre_eV": -1.3, "lower_mark_eV": -2.5, "upper_mark_eV": -0.6}}, "shares_within_0.3_eV_of_the_valence_band_top_percent": {"Np 5f": 69, "I 5p": 30, "the rest": 1}, "shares_within_0.3_eV_of_the_conduction_band_bottom_percent": {"Np 5f": 91, "Np 6d": 4, "I 5p": 3, "the rest": 2}, "shares_of_the_highest_filled_state_percent": {"Np 5f": 67, "I 5p": 32, "the rest": 1}, "shares_of_the_lowest_empty_state_percent": {"Np 5f": 96, "I 5p": 1, "the rest": 3}, "other_spins_edge_below_the_valence_band_top_eV": 0.51, "other_spins_edge_above_the_conduction_band_bottom_eV": 0.82, "top_and_bottom_have_opposite_spins": false}, "structure": {"cell": {"a": 18.424, "b": 6.192, "c": 12.374, "beta": 105.78}, "sites": [["Rb", "4i", 0.244, 0, 0.6661], ["Rb", "4i", 0.4861, 0, 0.2939], ["Np", "2a", 0, 0, 0], ["I", "2b", 0, 0.5, 0], ["I", "4i", 0.1181, 0, 0.8606], ["I", "4i", 0.1203, 0, 0.232], ["I", "4i", 0.3545, 0, 0.4603]], "relaxed_in": "r²SCAN+U (U = 1 eV on Np)", "starting_structure": "a calculated one from the Alexandria database"}, "ground_state": {"method": "r²SCAN+U", "program": "dft", "energy_above_hull_meV_per_atom": 61, "magnetic_order": "ferromagnetic", "kind_of_order_is_decided_in_this_method": false}, "notes_on_the_results": {"notes": ["Part of Np 6d lies far down, among the s bands, which pull its lower mark down to −11.7 eV, and can pull its centre too, which comes out at −3.27 eV, so neither is given as a value.", "The highest energy at which Rb 4p holds most of the states is −10.12 eV, and the next band begins 6.05 eV above that.", "The remaining notes are on the crystal's structure and ground state.", "The magnetic order is undecided, since the lowest states are too close to rank with confidence.", "The electrons with a U may settle in several states, and this is the lowest that a search found in this cell."]}, "run_times": {"this_property": ["r²SCAN+U single point with density of states (12 atoms, 75 k-points, 500-point k-mesh for the density of states, spin-polarised): 3.7 min on 16 vCPUs (Intel Xeon)."]}}